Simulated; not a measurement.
{"formula": "Ge", "crystal": "Ge", "space_group": "Fd-3m", "property": "how much a point defect lowers the lattice thermal conductivity", "of": {"defect": "Au between the atoms", "charge": 1, "unpaired_electrons": 0, "masses_amu": {"Au": 197.0}, "1e20_per_cm3_as_percent_of_the_atoms": 0.23}, "series": ["Defects between the atoms in Ge, at a charge of +1, as scatterers of heat", "Au between the atoms in Ge, at each charge, as a scatterer of heat", "Au between the atoms in different crystals, at a charge of +1, as a scatterer of heat"], "method": {"programs": "VASP 6.6.1 for the forces, phono3py 4.13 for three-phonon scattering and the Boltzmann equation, FourPhonon 1.3 for four-phonon scattering, and our own scripts for the sum over the three lowest branches, isotope scattering (by Tamura's formula), relaxations, force constants and T-matrix", "steps": ["The defect's spin and starting structure were taken from a separate search of ours in VASP, among several structures. By that search's energies in r²SCAN, set against HSE06's band edges, this is its stable charge for Fermi levels from 0 to 0.59 eV above the valence-band top, in a gap of 0.76 eV.", "It was relaxed in r²SCAN in supercells of 64 and 216 sites, and from r²SCAN's structure in HSE06 and in PBEsol in 64, each at that method's own lattice constants, in a uniform background charge. Since one k-point can distort a defect in the small supercell, r²SCAN relaxed it there with 4 symmetric ones, and the force that one alone then leaves was taken out of the other two methods' relaxations. Its distances and stretching constants are given for the large supercell in r²SCAN, and for the small one in the other two.", "In each of those, force constants were calculated for the guest and its first neighbours, and for any far-moved or spin-bearing atoms and their neighbours, by moves of ±0.02 Å, with symmetry used for equivalent atoms. In r²SCAN's small supercell that was done for the nearest 15 atoms, out to about the second neighbours, and every method takes the outer ones' part from there. HSE06 and PBEsol take the change from the small supercell to the large one from r²SCAN. Further out, to about 11 Å, the change in the force constants comes from the defect's strain and the pure crystal's third-order constants.", "Each phonon's rate of scattering is the T-matrix's, which holds to all orders for one defect in an endless crystal (after Mingo and others, 2010). It's averaged over the defect's orientations, multiplied by the concentration, and added to the phonon's other rates. A rate that is given for a frequency is a weighted mean over the phonons within about 12% of it, each scaled to it as the fourth power (or within about 20% and as the square, for the pure crystal's). So near a sharp resonance it can be far from the rate at that very frequency. Mass and bonds interfere, so their separate parts don't add up to the whole. A resonance here is a frequency at which one scattering channel's phase shift rises through an odd multiple of π/2, where that channel scatters as strongly as it can. It may be sharp or very broad, and is counted only if the shift goes on by at least 0.1π before it falls back. The shifts are found with the crystal's spectrum smoothed over about 0.2% of its highest frequency, so a resonance that needs a sharper feature of that spectrum, such as a flat band's edge, isn't counted. In 200 tests on coarser grids of frequencies and wavevectors, 96% gave the same result within 3%. In the others the lowest resonance moved by up to 60%, or was found on only one grid.", "The pure crystal was relaxed in each method, at 0 K and with no thermal expansion. HSE06's was relaxed in r²SCAN with the hybrid's change in the forces and stress added, as found in a supercell of 64 atoms.", "Its harmonic force constants come from moving each atom by ±0.02 Å, in r²SCAN in a supercell of 216 atoms. HSE06's and PBEsol's are those, plus the method's own difference from r²SCAN in 64 atoms. Each supercell has one k-point, away from Γ, and a cutoff of 420 eV. The host's Ge has its d shell in the PAW core.", "Its third- and fourth-order constants were fitted to the forces in small, randomly shaken supercells, in r²SCAN and in PBEsol. HSE06 has no fit of its own. It takes r²SCAN's, with the third order multiplied by 1.01, the ratio of the two methods' cubic forces in one shaken supercell.", "The conductivity is the lattice's alone, with three-phonon, four-phonon and natural isotope scattering, and is a mean over directions unless one is named. Relaxation times were summed over a mesh of 29,791 wavevectors, except in the three lowest branches, which our own script summed over 6,000 distinct ones that crowd towards Γ. There the three- and four-phonon rates are interpolated, with the three-phonon ones near Γ calculated on meshes two and four times as fine. For longer waves than were calculated, both are taken to fall as the square of the frequency. What the full solution of the Boltzmann equation adds to the relaxation times' result was taken from a mesh of 9,261 wavevectors, and the tunnelling between branches was added."], "known_error": "This method missed our pass mark against measurements at 300 K. For 11 impurities that give few free carriers, r²SCAN's added thermal resistivity is typically off by a factor of 1.6, either way, where the mark was 1.5. The worst three are off by 2.5 to 3, and the conductivity itself typically by 22%. Of 21 pairs of their samples that differ clearly, 15 are in the right order. A twelfth impurity gave no result. No interstitial is in that check. It's much worse for dopants that give free carriers. For five in Si, 3C-SiC and GaN, the measured added resistivity is typically four times r²SCAN's, and can be far more, probably because the carriers' own scattering is left out. So these values aren't those of a crystal with that many free carriers. The change in the force constants is cut off beyond the nearest atoms, in every method alike. Against r²SCAN's own forces for a frozen sound wave, on ten dopants, that put the bonds' part of the scattering off by about 10% in the middle of the acoustic band, and by a typical factor of 1.5 (2.7 at worst) at the lowest frequencies tested, either way. Against published calculations of 12 defects, r²SCAN's added resistivity is within 40% for nine. For three shallow dopants it's about two to four times smaller than theirs, which we haven't explained."}, "results": {"r²SCAN": {"mean_conductivity_at_300_K_without_free_carriers_W_per_m_K": {"pure": 57.9, "1e17 per cm³": 57.6, "1e18 per cm³": 55.3, "1e19 per cm³": 44.6, "1e20 per cm³": 23.4, "1e21 per cm³": 7.5}, "defects_per_cm3_that_lower_it_by": {"a tenth": 2.7e+18, "half": 5.6e+19}, "with_1e20_defects_per_cm3": {"fall_at_300_K_percent": 60, "added_thermal_resistivity_at_300_K_m_K_per_kW": 26, "conductivity_at_300_K_with_part_of_the_scattering_W_per_m_K": {"the change of the bonds alone, as if the guest had no mass": 30.7}, "other_conductivities_W_per_m_K": {"at 200 K": {"pure": 90.7, "with_defects": 30.3}, "at 400 K": {"pure": 42.4, "with_defects": 19.3}, "at 600 K": {"pure": 27.0, "with_defects": 14.5}, "with boundaries that limit free paths to 20 nm, at 300 K": {"pure": 8.64, "with_defects": 6.01}, "with boundaries that limit free paths to 100 nm, at 300 K": {"pure": 19.9, "with_defects": 10.0}, "with boundaries that limit free paths to 1000 nm, at 300 K": {"pure": 37.5, "with_defects": 14.2}}, "below_which_half_of_the_heat_is_carried_by_relaxation_times_at_300_K": {"frequency_THz": {"pure": 1.7}, "free_path_nm": {"pure": 270}}, "mean_scattering_rates_of_phonons_at_300_K_per_ns": {"0.5 THz": {"by_the_defects": 0.17, "by_their_bonds_alone": 0.054, "in_the_pure_crystal": 0.72}, "1 THz": {"by_the_defects": 86, "by_their_bonds_alone": 1.1, "in_the_pure_crystal": 3.2}, "1.5 THz": {"by_the_defects": 130, "by_their_bonds_alone": 21, "in_the_pure_crystal": 8.7}, "2 THz": {"by_the_defects": 93, "by_their_bonds_alone": 88, "in_the_pure_crystal": 21}, "3 THz": {"by_the_defects": 71, "by_their_bonds_alone": 87, "in_the_pure_crystal": 58}, "4 THz": {"by_the_defects": 81, "by_their_bonds_alone": 95, "in_the_pure_crystal": 55}}}, "lowest_resonance": {"frequency_THz": 1.0}, "the_guest's_neighbours": [{"to": "6 Ge", "distance_Å": 2.55, "stretching_constant_eV_per_Å2": 4.7}], "principal_stiffnesses_against_moving_that_atom_alone_eV_per_Å2": {"Au": [1.4, 8.4, 8.4]}}, "HSE06": {"mean_conductivity_at_300_K_without_free_carriers_W_per_m_K": {"pure": 63.6, "1e17 per cm³": 63.3, "1e18 per cm³": 60.6, "1e19 per cm³": 48.9, "1e20 per cm³": 25.1, "1e21 per cm³": 7.99}, "defects_per_cm3_that_lower_it_by": {"a tenth": 2.7e+18, "half": 5.4e+19}, "with_1e20_defects_per_cm3": {"fall_at_300_K_percent": 61, "added_thermal_resistivity_at_300_K_m_K_per_kW": 24, "conductivity_at_300_K_with_part_of_the_scattering_W_per_m_K": {"the change of the bonds alone, as if the guest had no mass": 35.4}, "other_conductivities_W_per_m_K": {"at 200 K": {"pure": 99.6, "with_defects": 32.4}, "at 400 K": {"pure": 46.5, "with_defects": 20.8}, "at 600 K": {"pure": 29.7, "with_defects": 15.7}, "with boundaries that limit free paths to 20 nm, at 300 K": {"pure": 8.86, "with_defects": 6.15}, "with boundaries that limit free paths to 100 nm, at 300 K": {"pure": 20.7, "with_defects": 10.4}, "with boundaries that limit free paths to 1000 nm, at 300 K": {"pure": 39.8, "with_defects": 15.0}}, "below_which_half_of_the_heat_is_carried_by_relaxation_times_at_300_K": {"frequency_THz": {"pure": 1.7}, "free_path_nm": {"pure": 320}}, "mean_scattering_rates_of_phonons_at_300_K_per_ns": {"0.5 THz": {"by_the_defects": 0.15, "by_their_bonds_alone": 0.038, "in_the_pure_crystal": 0.64}, "1 THz": {"by_the_defects": 5.0, "by_their_bonds_alone": 0.74, "in_the_pure_crystal": 2.8}, "1.5 THz": {"by_the_defects": 190, "by_their_bonds_alone": 13, "in_the_pure_crystal": 8.0}, "2 THz": {"by_the_defects": 98, "by_their_bonds_alone": 81, "in_the_pure_crystal": 18}, "3 THz": {"by_the_defects": 72, "by_their_bonds_alone": 72, "in_the_pure_crystal": 58}, "4 THz": {"by_the_defects": 60, "by_their_bonds_alone": 92, "in_the_pure_crystal": 53}}}, "lowest_resonance": {"frequency_THz": 0.83}, "the_guest's_neighbours": [{"to": "6 Ge", "distance_Å": 2.54, "stretching_constant_eV_per_Å2": 4.8}], "principal_stiffnesses_against_moving_that_atom_alone_eV_per_Å2": {"Au": [1.1, 9.2, 9.2]}}, "PBEsol": {"mean_conductivity_at_300_K_without_free_carriers_W_per_m_K": {"pure": 48.4, "1e17 per cm³": 48.2, "1e18 per cm³": 46.2, "1e19 per cm³": 37.2, "1e20 per cm³": 19.6, "1e21 per cm³": 6.54}, "defects_per_cm3_that_lower_it_by": {"a tenth": 2.7e+18, "half": 5.6e+19}, "with_1e20_defects_per_cm3": {"fall_at_300_K_percent": 60, "added_thermal_resistivity_at_300_K_m_K_per_kW": 30, "conductivity_at_300_K_with_part_of_the_scattering_W_per_m_K": {"the change of the bonds alone, as if the guest had no mass": 26.5}, "other_conductivities_W_per_m_K": {"at 200 K": {"pure": 77.1, "with_defects": 25.7}, "at 400 K": {"pure": 35.0, "with_defects": 16.1}, "at 600 K": {"pure": 21.8, "with_defects": 11.8}, "with boundaries that limit free paths to 20 nm, at 300 K": {"pure": 7.3, "with_defects": 5.12}, "with boundaries that limit free paths to 100 nm, at 300 K": {"pure": 16.0, "with_defects": 8.38}, "with boundaries that limit free paths to 1000 nm, at 300 K": {"pure": 30.3, "with_defects": 12.0}}, "below_which_half_of_the_heat_is_carried_by_relaxation_times_at_300_K": {"frequency_THz": {"pure": 1.4}, "free_path_nm": {"pure": 370}}, "mean_scattering_rates_of_phonons_at_300_K_per_ns": {"0.5 THz": {"by_the_defects": 0.28, "by_their_bonds_alone": 0.073, "in_the_pure_crystal": 0.77}, "1 THz": {"by_the_defects": 13, "by_their_bonds_alone": 1.9, "in_the_pure_crystal": 3.5}, "1.5 THz": {"by_the_defects": 150, "by_their_bonds_alone": 110, "in_the_pure_crystal": 12}, "2 THz": {"by_the_defects": 88, "by_their_bonds_alone": 95, "in_the_pure_crystal": 34}, "3 THz": {"by_the_defects": 66, "by_their_bonds_alone": 75, "in_the_pure_crystal": 80}, "4 THz": {"by_the_defects": 160, "by_their_bonds_alone": 170, "in_the_pure_crystal": 99}}}, "lowest_resonance": {"frequency_THz": 0.7}, "the_guest's_neighbours": [{"to": "6 Ge", "distance_Å": 2.55, "stretching_constant_eV_per_Å2": 4.4}], "principal_stiffnesses_against_moving_that_atom_alone_eV_per_Å2": {"Au": [0.9, 8.2, 8.2]}}}, "agreement": "At 300 K, 1e20 of these defects per cm³ lower the mean conductivity by 60% in r²SCAN, 61% in HSE06 and 60% in PBEsol. So the methods roughly agree on the added resistivity, whose largest value is 1.26 times the smallest. The lowest resonance is at 1.0 THz in r²SCAN, 0.83 THz in HSE06 and 0.7 THz in PBEsol.", "structure": {"host": {"cell_in_Å": {"r²SCAN": {"a": 5.68}, "HSE06": {"a": 5.675}, "PBEsol": {"a": 5.701}}, "sites_in_r²SCAN": [["Ge", "8a", 0.125, 0.125, 0.125]], "origin_choice": 2, "starting_structure": "a measured one from the Crystallography Open Database"}, "the_guest's_place_in_r²SCAN_as_fractions_of_the_cell": [0.5, 0.75, 0.75], "nearby_atoms_in_r²SCAN_in_Å_from_the_guest_with_x_along_a_and_y_in_the_plane_of_a_and_b": [["Au", 0.0, 0.0, 0.0], ["Ge", 0.77, -0.77, 2.3], ["Ge", 0.78, 2.3, -0.77], ["Ge", -2.3, -0.77, -0.77], ["Ge", 2.3, 0.77, 0.77], ["Ge", -0.77, -2.3, 0.77], ["Ge", -0.77, 0.77, -2.3], ["Ge", -2.11, 2.11, 2.11], ["Ge", 2.11, -2.11, -2.11], ["Ge", 3.59, -0.71, -0.71], ["Ge", 0.71, -3.59, -0.71], ["Ge", 0.71, -0.71, -3.59], ["Ge", -0.71, 0.71, 3.59], ["Ge", -0.71, 3.59, 0.71], ["Ge", -3.59, 0.71, 0.71]]}, "notes": {"on all the methods": ["These values are for this defect alone, spread at random, with no clusters or precipitates. The higher concentrations may be far more than the crystal can dissolve.", "A charged defect comes with free carriers or with other defects that balance its charge, and their own scattering is left out, as is any heat that carriers conduct. For a shallow dopant, the free carriers can scatter more than the dopant does.", "Spin–orbit coupling is left out.", "In r²SCAN, the added resistivity at 1e20 per cm³ changes by 2.5% without the finest mesh of wavevectors, by relaxation times, and by 0.81% if the second neighbours' own force constants come from the strain alone.", "The pure crystal's band gap closes, or nearly so, at Γ in PBEsol. The supercells' k-points avoid Γ, and have a gap.", "The pure crystal's own force constants and scattering rates were calculated once beforehand, in 178 core-hours, which the runs below leave out.", "VASP prints its BRMIX warning once in a charged cell's first, rough run, since that starts from neutral atoms' density. That one is harmless."], "on r²SCAN": ["The guest is held so loosely that it would move by 0.17 Å (root mean square) along its softest direction at 300 K, against 0.08 Å in the pure crystal. Harmonic force constants describe that poorly, so these values are rough."], "on HSE06": ["The guest is held so loosely that it would move by 0.21 Å (root mean square) along its softest direction at 300 K, against 0.08 Å in the pure crystal. Harmonic force constants describe that poorly, so these values are rough."], "on PBEsol": ["The guest is held so loosely that it would move by 0.25 Å (root mean square) along its softest direction at 300 K, against 0.09 Å in the pure crystal. Harmonic force constants describe that poorly, so these values are rough.", "Its highest filled level lies only 0.31 eV below the lowest empty one of that spin. The force constants are sensitive to that gap, and phonons may also scatter by exciting the electrons, which is left out.", "Left free, it lost some of the symmetry of r²SCAN's structure in the small supercell, but gained under 1 meV by that. The single k-point lacks that symmetry too and is the likely cause, so it was relaxed again with the symmetry held, and that is the structure used."]}, "run_times": ["r²SCAN relaxation in VASP, 2 runs (65 to 217 atoms): 855 to 1,013 s each on 32 vCPUs (AMD EPYC, Intel Xeon).", "r²SCAN relaxation in VASP (65 atoms): 54 s on 16 vCPUs (AMD EPYC).", "r²SCAN force constants in VASP (65 atoms): 768 s on 16 vCPUs (AMD EPYC).", "the change in the force constants, and the supercell's stability, 4 runs: 2 s each on 4 vCPUs (AMD EPYC, Intel Xeon).", "r²SCAN force constants in VASP, 2 runs (217 atoms): 1,382 to 2,180 s each on 32 vCPUs (Intel Xeon).", "the T-matrix, and the Boltzmann equation in phono3py, 3 runs: 298 to 390 s each on 16 vCPUs (AMD EPYC, Intel Xeon).", "the scattering's phase shifts, for any resonances, 3 runs: 60 to 80 s each on 16 vCPUs (AMD EPYC).", "HSE06 relaxation in VASP (65 atoms): 261 s on 16 vCPUs (Intel Xeon).", "HSE06 force constants in VASP (65 atoms): 1,679 s on 16 vCPUs (Intel Xeon).", "PBEsol relaxation in VASP, 2 runs (65 atoms): 69 to 154 s each on 16 vCPUs (AMD EPYC).", "PBEsol force constants in VASP (65 atoms): 222 s on 16 vCPUs (AMD EPYC)."]}